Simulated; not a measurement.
{"formula": "Ag2Br3", "space_group": "C2/m", "property": "magnetic ground state among collinear orders", "method": {"name": "r²SCAN+rVV10", "program": "dft", "known_error": "On oxides and halides that come out as metals without a U in our tests, it told rightly whether a magnet has a net moment or is an antiferromagnet in 25 of 44, and gave moments to 32 of 38 that have no magnetic order. Its competing phases and elements may have used any of our builds. Put on one zero, their energies agreed within 0.13 meV per atom in nine of ten, but about one magnetic run in fifty ended in another state."}, "notes": ["The moments are spins alone, and a site's is that within a sphere whose radius is about 0.4 of its atom's shortest bond.", "A label such as Ag1 counts that element's sites, in the structure's order.", "Without a U, r²SCAN+rVV10 can turn an insulating oxide or halide with moments into a metal.", "r²SCAN+rVV10 can give a metal moments that are too large, or that the real one lacks, and can choose the wrong order."], "caution": "Some of these results are doubtful; see the notes after them.", "structure": {"cell": {"a": 7.163, "b": 11.396, "c": 7.114, "beta": 116.59}, "sites": [["Ag", "2a", 0, 0, 0], ["Ag", "2d", 0, 0.5, 0.5], ["Ag", "4g", 0, 0.3397, 0], ["Br", "4i", 0.2452, 0, 0.7384], ["Br", "8j", 0.2471, 0.168, 0.2498]], "relaxed_in": "r²SCAN+rVV10", "starting_structure": "a calculated one from the Alexandria database"}, "values": {"magnetic_order": "ferromagnetic", "kind_of_order_is_decided_in_this_method": false, "net_moment_μB_per_formula_unit": 0.29, "magnetisation_T": 0.026, "site_moments_μB": {"Ag1": 0.18, "Br2": 0.07}, "spin_polarisation_at_fermi_level_percent": -28, "list_of_orders": [{"order": "parallel spins", "energy_meV_per_magnetic_atom": 0}, {"order": "spins opposed in half of the Ag1–Ag1 pairs at 6.73 Å and none at 7.12 Å", "energy_meV_per_magnetic_atom": 2.3}, {"order": "spins opposed in none of the Ag1–Ag1 pairs at 6.73 Å and all at 7.12 Å", "energy_meV_per_magnetic_atom": 8.5}, {"order": "no moments", "energy_meV_per_magnetic_atom": 15.3}]}, "ground_state": {"method": "r²SCAN+rVV10", "program": "dft", "energy_above_hull_meV_per_atom": 3}, "notes_on_the_results": {"notes": ["By their coarse meshes of k-points, the list's energies can be several meV off.", "The polarisation is averaged over about 0.1 eV, and is negative since it favours the minority spin.", "The crystal's relaxation began in space group Cm with 10 atoms in the primitive cell, and ended within 0.03 Å of the higher symmetry of space group C2/m.", "The magnetic order is undecided, since the lowest states are too close to rank with confidence. The values are for one of them.", "This is the lowest state found from 17 collinear starts. The list's distances and energies, per magnetic atom, are from rougher runs with fewer k-points, on the structure relaxed from parallel spins. With the two compared states relaxed and with the full k-points, the best other state lies 2.6 meV per magnetic atom higher. The atoms that count as magnetic here are 1/4 of the Ag."]}}